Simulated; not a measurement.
{"material": "amorphous Si₇Ge₅Te₆₁Se₂₇", "family": "selector and phase-change alloys", "design": {"base": "Te", "second": "Se", "second_percent": 27, "third": "Si", "third_percent": 7, "fourth": "Ge", "fourth_percent": 5}, "nominal_atomic_percent": {"Ge": 5.0, "Se": 27.0, "Si": 7.0, "Te": 61.0}, "method": "One cell of this glass, which learned potentials quenched from the melt and DFT then relaxed. One cell's values scatter about the glass's. The melts were cooled under a load, which was chosen to bring six trial glasses near their measured densities. So fast a quench leaves more disorder than a real glass has, and the composition may really crystallise or unmix. VASP then calculated the cells in r²SCAN+rVV10 at one k-point, without spin. A learned potential proposes how the ions follow a strain or a field, and directions in which it slides are pinned. That can leave one cell's modulus a fifth too high. The moduli are Voigt's averages, an upper bound. Neighbours are counted within 0.4 Å of the sum of their covalent radii but not across four-membered rings, and their means are over the atoms. The mean bond length averages each kind of bond's median. The formation energy is from the elements' crystals and molecules, with no correction. The electrons' responses are plain r²SCAN's. The spectrum is of independent electrons on a finer mesh, with the empty bands raised by HSE06's shift. Tauc's line is fitted where α is 100,000 to 400,000 per cm. The index is at 1550 nm, from that spectrum alone. The index leaves out the defects' absorption, below the Tauc gap or under 0.25 eV in r²SCAN. A nearly gapless cell's index can be a fifth from the others'.", "check_against_measurements": {"summary": "Against measurements on chalcogenide films and glasses, this method's mean error, and its root-mean-square error in a change, were: density 3% low and 4% (32 cases, and 1 with no value); Young's modulus 14% low and 20% (32 cases); index 7% high and 11% (18 cases); dielectric constant κ 4% high and 24% (8 cases, and 2 with no value); Tauc gap 22% low and 29% (27 cases). Over amorphous materials of all sorts, they were 1% high and 2% for 50 bond lengths, and 1% high and 13% for 53 coordination numbers. Between like materials the Tauc gap did no better than predicting no change. There were too few cases to judge dielectric constant κ. No formation energy or thermal conductivity was compared.", "properties": {"density": {"bar": "met", "least_change_taken_as_resolved": "10%"}, "Young's modulus": {"bar": "missed, with an error in a change of 20%, against a bar of 13% and 44% for predicting no change", "least_change_taken_as_resolved": "22%"}, "refractive index": {"bar": "missed, with an error in a change of 11%, against a bar of 3.5% and 22% for predicting no change", "least_change_taken_as_resolved": "13%"}, "mean bond length": {"bar": "missed, with an error in a change of 2.7% among films, against a bar of 2% and 22% for predicting no change", "least_change_taken_as_resolved": "4%"}, "mean coordination number": {"bar": "missed, with an error in a change of 13% (15% among films), against a bar of 10% and 69% for predicting no change", "least_change_taken_as_resolved": "17%"}}, "failed": {"Tauc gap, between like materials": "an error in a change of 29%, against a bar of 9% and 24% for predicting no change"}}, "atoms_in_the_cell": {"Ge": 5, "Se": 27, "Si": 7, "Te": 61}, "density_g_per_cm3": 5.012, "youngs_modulus_gpa": 17.272, "mean_coordination": 2.34, "mean_bond_length_angstrom": 2.613, "formation_energy_ev_per_atom": -0.027, "refractive_index": 3.929, "tauc_gap_ev": 0.674, "bulk_modulus_gpa": 12.887, "shear_modulus_gpa": 6.765, "hse06_gap_between_levels_at_gamma_ev": 0.504, "failures": ["It gave no response to a field. The electrons didn't reach self-consistency."], "structure_from_the_learned_potential": {"cubic_cell_side_angstrom": 15.12, "positions_angstrom": {"Ge": [[10.713, 14.351, 7.196], [5.68, 1.04, 5.091], [12.901, 7.096, 3.717], [7.938, 6.291, 7.656], [2.068, 5.766, 8.422]], "Se": [[3.524, 0.861, 6.037], [12.952, 13.731, 6.51], [13.663, 4.655, 8.573], [14.134, 1.129, 8.972], [9.463, 12.461, 12.726], [2.559, 1.314, 2.449], [5.146, 3.927, 12.939], [4.05, 7.171, 14.228], [7.199, 5.327, 0.35], [7.342, 0.991, 6.725], [11.965, 7.53, 5.843], [5.83, 1.36, 0.588], [11.0, 1.568, 6.724], [14.616, 2.161, 5.71], [0.143, 6.989, 3.607], [5.863, 3.036, 3.788], [2.068, 3.356, 8.168], [9.814, 6.114, 9.085], [9.211, 6.859, 2.976], [8.067, 8.234, 6.306], [5.765, 6.982, 3.545], [7.257, 9.093, 0.709], [3.593, 4.482, 1.372], [3.854, 10.023, 0.576], [2.988, 13.785, 14.553], [8.015, 4.723, 5.848], [5.475, 14.278, 3.656]], "Si": [[14.979, 2.938, 7.864], [7.727, 6.675, 4.69], [4.486, 2.474, 2.065], [7.248, 7.088, 1.802], [13.153, 0.863, 6.889], [3.267, 14.908, 4.045], [4.971, 5.232, 14.812]], "Te": [[10.923, 3.573, 13.861], [10.65, 13.962, 9.764], [14.05, 3.45, 2.412], [7.143, 12.448, 14.008], [14.892, 6.656, 7.481], [4.007, 12.926, 10.506], [0.967, 10.195, 10.351], [1.293, 11.611, 7.904], [0.052, 8.822, 13.226], [8.916, 13.191, 5.708], [5.824, 6.074, 9.168], [11.471, 14.023, 14.142], [10.504, 10.095, 13.689], [11.334, 10.02, 4.967], [0.077, 2.751, 11.924], [5.365, 10.315, 7.406], [1.416, 3.563, 14.201], [2.21, 12.246, 12.605], [13.495, 12.071, 10.868], [11.221, 2.278, 11.488], [11.787, 6.161, 12.355], [6.126, 2.943, 7.975], [6.455, 12.76, 8.131], [3.465, 8.826, 10.317], [1.559, 13.13, 4.219], [9.438, 1.247, 14.731], [6.509, 7.943, 12.984], [4.137, 11.097, 5.038], [2.409, 9.043, 4.665], [2.92, 0.281, 9.851], [9.084, 12.456, 1.607], [9.126, 8.648, 11.758], [7.936, 10.608, 10.058], [9.611, 1.764, 2.299], [8.046, 14.663, 10.16], [5.625, 10.563, 12.427], [4.646, 12.387, 0.92], [8.662, 2.461, 10.393], [15.047, 14.286, 2.053], [12.188, 0.845, 2.694], [1.274, 10.584, 1.091], [4.073, 6.626, 6.994], [0.369, 7.94, 1.007], [0.136, 9.934, 6.119], [11.994, 9.176, 2.339], [8.417, 5.297, 11.064], [13.622, 0.627, 14.9], [2.69, 6.265, 10.965], [13.629, 11.877, 1.888], [0.062, 0.067, 12.614], [14.589, 6.485, 11.948], [7.369, 10.684, 2.832], [14.381, 4.965, 0.075], [4.353, 1.525, 13.662], [13.452, 11.926, 13.77], [12.369, 9.718, 9.833], [10.999, 12.844, 3.69], [5.277, 1.67, 10.276], [10.312, 10.552, 8.292], [11.241, 7.394, 14.753], [11.762, 4.85, 2.934]]}}, "structure_relaxed_by_dft": {"cubic_cell_side_angstrom": 15.14, "positions_angstrom": {"Ge": [[10.745, 14.283, 7.253], [5.737, 0.969, 5.141], [13.179, 7.075, 3.983], [7.993, 6.342, 7.523], [2.172, 5.794, 8.326]], "Se": [[3.603, 0.546, 6.101], [13.005, 13.598, 6.658], [13.827, 4.624, 8.438], [14.229, 1.198, 8.97], [9.223, 12.537, 12.668], [2.572, 1.365, 2.591], [5.01, 3.937, 13.005], [3.953, 7.225, 14.332], [7.148, 5.415, 0.214], [7.411, 0.982, 6.772], [11.951, 7.572, 5.944], [5.778, 1.359, 0.598], [11.129, 1.444, 6.636], [14.77, 1.902, 5.641], [0.375, 6.868, 3.704], [5.838, 3.021, 3.905], [2.197, 3.41, 7.863], [9.908, 5.933, 8.907], [9.223, 6.845, 2.787], [8.064, 8.273, 6.139], [5.776, 6.976, 3.45], [7.149, 9.207, 0.659], [3.633, 4.512, 1.504], [3.685, 10.091, 0.901], [2.882, 13.773, 14.666], [8.108, 4.76, 5.733], [5.616, 14.323, 3.574]], "Si": [[15.122, 2.908, 7.701], [7.782, 6.689, 4.532], [4.504, 2.478, 2.146], [7.243, 7.172, 1.705], [13.272, 0.722, 6.908], [3.391, 14.845, 3.985], [4.892, 5.257, 14.875]], "Te": [[10.753, 3.744, 13.615], [10.741, 14.024, 9.851], [13.801, 3.246, 2.356], [6.976, 12.465, 13.992], [14.993, 6.765, 7.577], [3.884, 13.045, 10.557], [0.994, 10.098, 10.51], [1.359, 11.59, 8.115], [0.144, 8.781, 13.392], [8.868, 13.081, 5.871], [5.898, 6.201, 9.086], [11.115, 14.175, 13.954], [10.711, 10.245, 13.866], [11.244, 9.989, 4.957], [0.284, 2.816, 11.981], [5.461, 10.269, 7.709], [1.295, 3.526, 14.458], [2.161, 12.204, 12.68], [13.474, 11.955, 10.902], [11.541, 2.631, 11.238], [11.816, 6.33, 12.364], [6.146, 2.911, 7.988], [6.482, 12.74, 8.214], [3.49, 8.725, 10.297], [1.782, 12.959, 3.804], [9.258, 1.289, 14.274], [6.35, 7.95, 13.116], [4.144, 11.169, 5.38], [2.419, 9.16, 4.769], [2.851, 0.39, 9.861], [8.902, 12.529, 1.629], [9.052, 8.401, 11.734], [7.974, 10.376, 10.021], [9.396, 1.836, 1.902], [8.315, 0.043, 10.428], [5.515, 10.505, 12.419], [4.55, 12.444, 1.029], [9.141, 2.656, 9.827], [15.134, 14.357, 1.911], [11.863, 0.926, 2.504], [1.095, 10.606, 1.089], [4.124, 6.82, 6.904], [0.401, 7.83, 1.138], [0.14, 10.068, 6.231], [12.318, 9.083, 2.486], [8.463, 5.69, 10.994], [13.621, 0.443, 14.682], [2.768, 6.134, 10.883], [13.595, 12.074, 2.12], [0.251, 0.079, 12.538], [14.655, 6.358, 12.274], [7.16, 10.783, 2.821], [14.163, 4.96, 0.046], [4.183, 1.605, 13.783], [13.035, 11.765, 13.786], [12.388, 9.635, 9.872], [10.908, 12.85, 3.657], [5.201, 1.779, 10.315], [10.318, 10.448, 8.328], [11.526, 7.622, 14.815], [12.045, 4.747, 3.848]]}}, "run_times": ["melt and quench on a learned NEP in LAMMPS, and an anneal on PET-MAD-S 1.6, 6 runs (100 atoms): 775 to 831 s each on 4 vCPUs (AMD EPYC).", "r²SCAN+rVV10 relaxation in VASP, 6 runs (100 atoms): 491 to 3,501 s each on 16 vCPUs (AMD EPYC, Intel Xeon).", "r²SCAN response to a field in VASP, with no result, 2 runs: 113 to 9,838 s each on 16 vCPUs (AMD EPYC).", "r²SCAN+rVV10 elastic constants in VASP, 6 runs (100 atoms): 1,067 to 1,916 s each on 16 vCPUs (AMD EPYC, Intel Xeon).", "HSE06 levels in VASP, 4 runs (100 atoms): 156 to 204 s each on 16 vCPUs (AMD EPYC, Intel Xeon).", "r²SCAN optical spectrum in VASP, 4 runs (100 atoms): 441 to 753 s each on 16 vCPUs (AMD EPYC).", "r²SCAN response to a field in VASP, 2 runs (100 atoms): 2,031 to 6,487 s each on 16 vCPUs (AMD EPYC).", "a step, with no result: 345 s on 16 vCPUs (AMD EPYC)."]}